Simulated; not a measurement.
{"formula": "Ag4MgF7", "space_group": "C2/m", "property": "Bader charges", "method": {"name": "r²SCAN, with Bader's analysis of the density", "program": "our DFT code", "known_error": "In our tests on over 100 crystals, our DFT code's and VASP's mean charges of an element differed by 0.01 e in the median, and by about 0.3 e at most, in perchlorates, where our DFT code's match a calculation with all the electrons."}, "notes": ["Sites are numbered by element in the order of the structure's list, and are given only where an element's atoms differ by 0.05 e or more.", "A Bader charge is not an oxidation state: in a salt it's usually smaller, and in an alloy it also counts how the atoms share the space.", "Our own script averages the atoms' charges, and gives any maximum of the density on a bond between two like atoms of a non-metal or metalloid to those atoms.", "Electrons between the atoms, as in an electride, count as an atom's unless the density has a maximum there.", "The remaining notes are on the crystal's structure and ground state.", "Without a U, r²SCAN can turn an insulating oxide or halide with moments into a metal.", "r²SCAN can give a metal moments that are too large, or that the real one lacks, and can choose the wrong order."], "caution": "The crystal's structure or ground state is in some doubt; see the notes after the results.", "values": {"mean_charges_e": {"Ag": 0.89, "Mg": 1.79, "F": -0.77}, "charges_of_unlike_sites_e": {"F1": -0.88, "F2": -0.78, "F3": -0.77, "F4": -0.7}, "mean_basin_volumes_Å3": {"Ag": 16.8, "Mg": 4.2, "F": 12.4}}, "structure": {"cell": {"a": 15.988, "b": 3.761, "c": 5.452, "beta": 104.96}, "sites": [["Ag", "4i", 0.3119, 0, 0.8369], ["Ag", "4i", 0.4111, 0, 0.4024], ["Mg", "2a", 0, 0, 0], ["F", "2b", 0, 0.5, 0], ["F", "4i", 0.0692, 0, 0.3565], ["F", "4i", 0.1136, 0, -0.0967], ["F", "4i", 0.2627, 0, 0.2958]], "relaxed_in": "r²SCAN", "starting_structure": "a calculated one from the Alexandria database"}, "ground_state": {"method": "r²SCAN", "program": "our DFT code", "energy_above_hull_meV_per_atom": 46, "magnetic_order": "ferromagnetic", "kind_of_order_is_decided_in_this_method": false}, "notes_on_the_results": {"notes": ["The remaining notes are on the crystal's structure and ground state.", "The crystal's relaxation moved far from the starting structure.", "The magnetic order is undecided, since the lowest states are too close to rank with confidence.", "The ground state's Fermi level lies about 0.4 eV below a gap of about 1.2 eV, with 1 hole between them for every 12 atoms."]}, "run_times": {"this_property": ["Our DFT code, r²SCAN single point with Bader charges (12 atoms, 800 k-points, spin-polarised): 82 s on 16 vCPUs (AMD EPYC)."]}}